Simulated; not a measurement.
{"formula": "Pd4Pt3Ag2", "space_group": "C2/m", "property": "plasma frequency and Fermi velocity", "method": {"name": "r²SCAN", "program": "The DFT code and BoltzTraP2 26.3.1", "known_error": "In our tests on 28 metals, its plasma frequencies missed the measured ones by 13% in the median and were mostly too high, most of all in the magnets Fe and FeSn, at 1.7 and 2.6 times the measured."}, "notes": ["BoltzTraP2 interpolated the bands from 3345 irreducible k-points. The sums over the Fermi surface are at 300 K, without spin–orbit coupling. The plasma frequency is Drude's, unscreened. All electrons are taken to have one mean free path λ, which isn't calculated. Correlations that make electrons heavier are left out.", "These are the figures of the magnetic order that is given, and can change much with that order."], "caution": "The crystal's structure or ground state is in some doubt; see the notes after the results.", "values": {"plasma_frequency_eV": 4.91, "rms_fermi_velocity_1e5_m_per_s": 3.29, "resistivity_times_mean_free_path_1e-16_ohm_m2": 7.89, "lowest_plasma_frequency_eV": 3.47, "highest_plasma_frequency_eV": 6.11, "resistivity_times_mean_free_path_along_best_axis_1e-16_ohm_m2": 5.28, "resistivity_times_mean_free_path_along_worst_axis_1e-16_ohm_m2": 14.4, "spin_polarisation_of_current_percent": 7}, "structure": {"cell": {"a": 14.527, "b": 2.754, "c": 7.727, "beta": 115.52}, "sites": [["Pd", "4i", 0.1854, 0, 0.3317], ["Pd", "4i", 0.4817, 0, 0.6723], ["Pt", "2a", 0, 0, 0], ["Pt", "4i", 0.1463, 0, 0.6573], ["Ag", "4i", 0.3328, 0, 0.0013]], "relaxed_in": "r²SCAN", "starting_structure": "a calculated one from the Alexandria database"}, "ground_state": {"method": "r²SCAN", "program": "dft", "energy_above_hull_meV_per_atom": 68, "magnetic_order": "ferromagnetic", "kind_of_order_is_decided_in_this_method": false}, "notes_on_the_results": {"notes": ["The plasma frequency is 6.11 eV along b, 4.78 at 10° from a and 3.47 at 10° from the normal to the ab plane, with a root mean square of 4.91.", "The resistivity times λ is 5.28 × 10⁻¹⁶ Ω m² along b, 8.22 at 11° from a and 14.4 at 11° from the normal to the ab plane, with a harmonic mean of 7.89.", "The mean plasma frequency is 3.59 eV for the majority spin and 3.35 eV for the minority spin, which add in squares. In these sums the two spins have 0.60 and 0.72 states per eV and atom, with root-mean-square velocities of 3.57 and 3.04 × 10⁵ m/s. With one relaxation time, the current's spin polarisation is 7%, in favour of the majority spin.", "The remaining notes are on the crystal's structure and ground state.", "The magnetic order is undecided, since the lowest states are too close to rank with confidence. DFT often gives a metal weak moments that the real one lacks, so this one's may not be real.", "The moments vanish in a run with spin–orbit coupling, so the magnetic order that is given may exist only without it."]}, "run_times": {"this_property": ["r²SCAN single point with band energies, 17 runs (9 atoms, 648 k-points, spin-polarised): from 23 s (bands at 380 k-points) to 56 s (bands at 372 k-points) on 16 vCPUs, summing to 11 min.", "BoltzTraP2, band interpolation and Boltzmann transport, 3 runs (9 atoms): from 39 s (29 bands, 414 irreducible k-points) to 51 s (29 bands, 152 irreducible k-points) on 4 vCPUs (AMD EPYC), summing to 2.2 min.", "BoltzTraP2, band interpolation and Boltzmann transport (9 atoms, 30 bands, 3,345 irreducible k-points): 55 s on 32 vCPUs (Intel Xeon).", "Together these used 3.5 vCPU-hours."]}}